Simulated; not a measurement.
{"material": "amorphous Si₆₀H₂₁N₁₉ at 2.312 g/cm³", "nominal_atomic_percent": {"H": 21.0, "N": 19.0, "Si": 60.0}, "how_its_cells_were_made": "Learned potentials (NEPs) cooled 6 melts of about 115 atoms (starting temperature 2900 to 3300 K) at 6.4 to 29 K/ps, at the stated density. Of several coolings of each, the amorphous one of lowest energy was annealed by the learned potential PET-MAD. The amorphous ones were 6 from NEP89. VASP, in r²SCAN+rVV10 without spin, then relaxed each glass's atoms at 0 K. Springs hindered gas molecules from forming while it was hot. The density is an input. So fast a quench leaves far more dangling bonds than a real film has, and the composition may really crystallise or unmix.", "cell": "Number 5 of 6. One cell's values scatter about the glass's.", "atoms_in_the_cell": {"H": 25, "N": 21, "Si": 69}, "structure": {"method": "A learned potential's quench, last relaxed in r²SCAN+rVV10 by our DFT code.", "cubic_cell_side_angstrom": 11.747, "positions_angstrom": {"H": [[8.08, 8.67, 9.2], [7.94, 11.37, 9.19], [6.82, 1.03, 4.2], [9.86, 10.76, 8.83], [0.86, 5.43, 5.45], [9.18, 1.64, 2.12], [1.43, 0.02, 9.68], [10.65, 8.76, 2.75], [0.77, 9.73, 5.44], [11.53, 0.41, 8.65], [9.68, 9.27, 0.97], [5.55, 1.99, 5.92], [9.31, 10.93, 2.36], [8.29, 6.28, 0.37], [9.18, 0.52, 11.66], [7.32, 10.68, 11.32], [4.12, 1.56, 9.21], [6.26, 9.34, 8.49], [7.29, 1.24, 11.05], [10.36, 10.07, 4.42], [4.93, 11.49, 5.34], [0.25, 9.65, 1.03], [0.17, 10.28, 9.92], [11.44, 11.73, 0.57], [0.57, 2.68, 3.71]], "N": [[7.81, 9.86, 4.18], [1.71, 11.72, 2.01], [6.06, 0.06, 7.68], [11.21, 2.21, 6.1], [8.39, 10.19, 6.87], [6.4, 8.2, 6.04], [8.8, 1.15, 7.23], [1.27, 0.46, 4.88], [7.13, 1.85, 3.7], [2.12, 3.13, 5.72], [6.31, 3.85, 7.52], [9.4, 3.54, 3.81], [3.9, 10.17, 7.66], [6.4, 8.29, 11.15], [3.43, 1.07, 7.13], [9.43, 0.66, 4.5], [10.97, 11.24, 6.56], [2.73, 9.8, 0.15], [2.26, 11.26, 9.39], [4.89, 10.58, 10.24], [3.32, 0.77, 11.52]], "Si": [[9.23, 4.61, 5.26], [5.33, 10.44, 1.95], [11.52, 8.86, 10.02], [2.12, 4.74, 4.99], [9.2, 6.43, 7.57], [5.04, 7.26, 10.73], [1.95, 5.93, 8.49], [1.04, 8.14, 4.93], [8.82, 1.95, 3.52], [3.5, 6.62, 1.77], [1.95, 5.01, 2.66], [5.84, 2.8, 3.05], [3.53, 8.52, 7.27], [11.31, 6.5, 0.12], [10.98, 3.16, 0.57], [1.61, 10.08, 1.45], [9.93, 4.31, 2.32], [4.49, 8.33, 3.08], [4.79, 7.93, 5.42], [2.66, 11.35, 7.74], [6.85, 6.9, 7.19], [10.03, 10.12, 7.5], [0.85, 2.15, 5.07], [2.86, 2.75, 7.29], [9.26, 2.47, 8.34], [8.02, 5.36, 1.5], [7.76, 11.6, 7.73], [7.89, 8.99, 5.7], [9.06, 6.98, 4.95], [9.25, 10.82, 3.83], [0.86, 11.12, 6.16], [7.06, 4.75, 6.17], [6.96, 9.07, 2.9], [4.62, 5.29, 0.17], [7.94, 7.83, 10.42], [3.29, 10.99, 10.76], [6.02, 9.97, 11.44], [11.7, 4.78, 8.6], [4.62, 4.48, 7.65], [1.34, 7.17, 10.44], [5.81, 4.9, 4.2], [4.17, 2.0, 10.61], [7.29, 3.65, 8.98], [11.22, 1.59, 9.49], [8.42, 5.61, 9.66], [11.6, 5.91, 2.36], [1.37, 3.05, 9.15], [10.42, 4.74, 10.6], [10.89, 7.65, 3.69], [4.32, 0.97, 2.86], [4.81, 6.73, 8.47], [1.6, 3.34, 1.02], [1.34, 7.73, 7.18], [4.16, 5.64, 5.59], [2.88, 3.92, 10.89], [2.36, 11.63, 3.66], [9.89, 8.34, 11.58], [7.29, 6.64, 3.3], [10.07, 0.9, 6.08], [6.45, 2.45, 10.84], [3.05, 8.07, 11.67], [10.59, 0.98, 11.62], [2.66, 1.25, 1.28], [6.32, 3.83, 0.94], [5.33, 10.48, 8.56], [2.44, 9.29, 3.49], [5.01, 0.73, 6.46], [10.59, 3.71, 6.87], [10.89, 8.08, 7.93]]}}, "density": {"method": "It's an input.", "g_per_cm3": 2.31}, "pressure": {"method": "The static pressure at that density, in r²SCAN+rVV10 by our DFT code.", "known_error": "It was within 1.5 GPa of VASP's in 19 films. It depends on the quench, and isn't a prediction of a deposited film's stress.", "gpa": 1.4}, "thermal_conductivity": {"method": "Calculated by the harmonic theory of Allen and Feldman, in r²SCAN+rVV10 without spin, by our plane-wave PAW DFT code. That relaxed the cell's atoms again at its volume, to 0.003 eV/Å, and found its force constants by perturbation theory, at 500 eV and the k-point (¼, ¼, ¼). They were interpolated to 4×4×4 wavevectors. The long-ranged forces of the Born charges are left out in this cell, where the filled and empty levels at that k-point, which may be a defect's, lie within 0.5 eV, and the levels there are smeared by 0.05 eV. A mode's diffusivity sums its couplings to the others by the heat flux, and we gave that sum's delta function a Gaussian's standard deviation of 1.3 meV, which is four spacings of the lower half of the modes. The modes have Bose–Einstein statistics, and the structure is frozen at every temperature. Anharmonicity, the long free paths of sound waves, any electrons' heat and a film's interfaces are left out.", "known_error": "It failed its check, and can read far too low. For 17 films of silicon nitride, silicon and carbon at room temperature, it gave a median 0.7 of the measured value, and 0.4 to 1.0 for eight in ten. It told them apart no better than one constant does. Hydrogenated silicon came out at a third of the measured value, and a bulk diamond-like carbon at under a tenth. Three carbon films read 0.8 to 1.5 at room temperature, and 0.4 to 0.9 at 100 K.", "cautions": ["Some of these results are doubtful; see the notes after them."], "at_300_k_w_per_m_k": 0.662, "along_x_y_and_z_at_300_k_w_per_m_k": [0.713, 0.655, 0.617], "by_temperature_w_per_m_k": {"100 K": 0.371, "150 K": 0.501, "200 K": 0.58, "250 K": 0.629, "300 K": 0.662, "400 K": 0.699, "500 K": 0.719, "600 K": 0.731}, "notes_on_the_results": {"cautions": ["In this cell, halving or doubling the Gaussian changes the value at 100 K by 12%."]}}, "run_times": ["r²SCAN+rVV10 relaxation, perturbation theory and Allen–Feldman sums in our DFT code (115 atoms): 684 s on 16 vCPUs (AMD EPYC)."]}